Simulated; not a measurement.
{"formula": "Rb5Te2Cl2", "space_group": "Cmce", "property": "electric field gradients and quadrupole couplings", "method": {"name": "r²SCAN+rVV10", "program": "dft", "known_error": "In our tests on 74 crystals, none a known magnet or with a U, 83 quadrupole couplings lay typically 10% from the measured ones, but small ones can be far off, and in four salts with nearly degenerate d orbitals Fe's Mössbauer splittings were mostly 1.6 to 3 times too large."}, "notes": ["The gradients are for atoms at rest. Vzz is the tensor's principal value of largest size. A coupling is the size of eQVzz/h, for the isotope's tabulated quadrupole moment Q (Stone, IAEA, INDC(NDS)-0833, 2021). A site's number counts its element's sites in the structure's order.", "Spin–orbit coupling is left out, which can move the gradients at and beside Te. In our tests it moved some heavy elements' by next to nothing, and Bi's in Bi₂Se₃ by over half.", "The gradients are those of the magnetic state, whose order, uneven filling of the orbitals or slight distortion can give a site a gradient or an asymmetry that the structure's symmetry forbids. Where it makes a site's atoms differ, the largest is given. An NQR line leaves out the hyperfine field of that order, which would split it.", "The remaining notes are on the crystal's structure and ground state.", "Where the moments lie on non-metals, the gap in r²SCAN+rVV10 can be far narrower than a hybrid functional's.", "r²SCAN+rVV10 can choose the wrong magnetic order, or give one to a crystal that really has none."], "caution": "Some of these results are doubtful; see the notes after them.", "values": {"sites": {"Rb1": {"Vzz_1e21_V_per_m2": 3.14, "asymmetry": 0.31, "isotope": "87Rb", "quadrupole_coupling_size_MHz": 10.1, "highest_NQR_line_MHz": 5.16}, "Rb2": {"Vzz_1e21_V_per_m2": 2.17, "asymmetry": 0.95, "isotope": "87Rb", "quadrupole_coupling_size_MHz": 7.0, "highest_NQR_line_MHz": 4.0}, "Te": {"Vzz_1e21_V_per_m2": 39.9, "asymmetry": 0.17}, "Cl": {"Vzz_1e21_V_per_m2": -0.95, "asymmetry": 0.45, "Vzz_axis": "along a (towards a neighbouring Rb)", "isotope": "35Cl", "quadrupole_coupling_size_MHz": 1.87, "highest_NQR_line_MHz": 0.965}}}, "structure": {"cell": {"a": 16.718, "b": 9.126, "c": 9.257}, "sites": [["Rb", "4a", 0, 0, 0], ["Rb", "16g", 0.1455, 0.1689, 0.3408], ["Te", "8f", 0, 0.1285, 0.6312], ["Cl", "8d", 0.2017, 0, 0]], "relaxed_in": "r²SCAN+rVV10", "starting_structure": "a guess, made by putting other elements into a known structure and scaling its cell"}, "ground_state": {"method": "r²SCAN+rVV10", "program": "dft", "energy_above_hull_meV_per_atom": 73, "magnetic_order": "ferromagnetic", "kind_of_order_is_decided_in_this_method": false}, "notes_on_the_results": {"notes": ["By Löwdin's projections, Cl's p orbital along the axis of Vzz holds 1.94 electrons, and the two across it 1.94 each on average. These counts move charge from anions to cations, so they compare only between sites with like neighbours, and to about 0.03 electron. In our tests an imbalance of under 0.2 electron followed the gradient poorly.", "Where the asymmetry is near 1, Vzz's sign and axis say little.", "The remaining notes are on the crystal's structure and ground state.", "The magnetic order is undecided, since the lowest states are too close to rank with confidence."]}, "run_times": {"this_property": ["r²SCAN+rVV10 single point with electric field gradients (18 atoms, 72 k-points, spin-polarised): 38 s on 16 vCPUs (Intel Xeon).", "r²SCAN+rVV10 single point (18 atoms, 72 k-points, spin-polarised): 49 s on 16 vCPUs (Intel Xeon).", "Together these used 23 vCPU-minutes."]}}